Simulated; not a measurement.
{"formula": "Ca2Rh3Cu", "space_group": "R-3m", "property": "electric field gradients and quadrupole couplings", "method": {"name": "r²SCAN", "program": "dft", "known_error": "In our tests on 74 crystals, none a known magnet or with a U, 83 quadrupole couplings lay typically 10% from the measured ones, but small ones can be far off, and in four salts with nearly degenerate d orbitals Fe's Mössbauer splittings were mostly 1.6 to 3 times too large."}, "notes": ["The gradients are for atoms at rest. Vzz is the tensor's principal value of largest size. A coupling is the size of eQVzz/h, for the isotope's tabulated quadrupole moment Q (Stone, IAEA, INDC(NDS)-0833, 2021).", "The gradients are those of the magnetic state, whose order, uneven filling of the orbitals or slight distortion can give a site a gradient or an asymmetry that the structure's symmetry forbids. Where it makes a site's atoms differ, the largest is given. An NQR line leaves out the hyperfine field of that order, which would split it."], "caution": "Some of these results are doubtful; see the notes after them.", "values": {"sites": {"Ca": {"Vzz_1e21_V_per_m2": -0.55, "asymmetry": 0.0, "isotope": "43Ca", "quadrupole_coupling_size_MHz": 0.543, "highest_NQR_line_MHz": 0.116}, "Rh": {"Vzz_1e21_V_per_m2": 4.53, "asymmetry": 0.67}, "Cu": {"Vzz_1e21_V_per_m2": -4.62, "asymmetry": 0.0, "Vzz_axis": "along c", "isotope": "63Cu", "quadrupole_coupling_size_MHz": 24.6, "highest_NQR_line_MHz": 12.3}}}, "structure": {"cell": {"a": 5.326, "c": 12.676}, "sites": [["Ca", "6c", 0, 0, 0.3762], ["Rh", "9d", 0.5, 0, 0.5], ["Cu", "3a", 0, 0, 0]], "relaxed_in": "r²SCAN", "starting_structure": "a calculated one from the Alexandria database"}, "ground_state": {"method": "r²SCAN", "program": "dft", "energy_above_hull_meV_per_atom": 0, "magnetic_order": "antiferromagnetic", "kind_of_order_is_decided_in_this_method": false}, "notes_on_the_results": {"notes": ["By Löwdin's projections, Cu's d orbitals hold 9.69 electrons, and dxy + dx²−y² − (dxz + dyz)/2 − dz² is +0.06, with z along the axis of Vzz. These counts move charge from anions to cations, so they compare only between sites with like neighbours, and to about 0.03 electron. A positive imbalance makes Vzz more positive, but uneven p orbitals, which aren't counted, often outweigh it.", "At Ca and Rh, a coarser mesh of k-points may change the gradient by up to a quarter, or by 0.04 × 10²¹ V/m² where it is small.", "The remaining notes are on the crystal's structure and ground state.", "The magnetic order is undecided, since the lowest states are too close to rank with confidence. DFT often gives a metal weak moments that the real one lacks, so this one's may not be real.", "The ground state leaves out spin–orbit coupling, which is strong on Rh, and can change or remove the moments, and with them the order and any gap."]}, "run_times": {"this_property": ["r²SCAN single point with electric field gradients, 2 runs (12 atoms, spin-polarised): 20 s (500 k-points) and 30 s (864 k-points) on 16 vCPUs (AMD EPYC).", "r²SCAN single point (12 atoms, 512 k-points, spin-polarised): 29 s on 16 vCPUs (AMD EPYC).", "Together these used 21 vCPU-minutes."]}}